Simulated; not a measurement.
{"formula": "NaCaPuCl6", "space_group": "P-31c", "property": "electric field gradients and quadrupole couplings", "method": {"name": "r²SCAN+U (U = 1 eV on Pu)", "program": "dft", "known_error": "In our tests on 74 crystals, none a known magnet or with a U, 83 quadrupole couplings lay typically 10% from the measured ones, but small ones can be far off, and in four salts with nearly degenerate d orbitals Fe's Mössbauer splittings were mostly 1.6 to 3 times too large."}, "notes": ["The gradients are for atoms at rest. Vzz is the tensor's principal value of largest size. A coupling is the size of eQVzz/h, for the isotope's tabulated quadrupole moment Q (Stone, IAEA, INDC(NDS)-0833, 2021).", "Spin–orbit coupling is left out, which can move the gradients at and beside Pu. In our tests it moved some heavy elements' by next to nothing, and Bi's in Bi₂Se₃ by over half.", "The remaining notes are on the crystal's structure and ground state.", "With spin–orbit coupling a gap in r²SCAN+U is usually too narrow, so it needn't be nearer the real one than the gap without.", "r²SCAN+U can choose the wrong magnetic order, or give one to a crystal that really has none."], "caution": "The crystal's structure or ground state is in some doubt; see the notes after the results.", "structure": {"cell": {"a": 7.044, "c": 12.087}, "sites": [["Na", "2b", 0, 0, 0], ["Ca", "2c", "1/3", "2/3", 0.25], ["Pu", "2d", "2/3", "1/3", 0.25], ["Cl", "12i", -0.0002, 0.3452, 0.628]], "relaxed_in": "r²SCAN+U (U = 1 eV on Pu)", "starting_structure": "a calculated one from the Alexandria database"}, "values": {"sites": {"Na": {"Vzz_1e21_V_per_m2": 0.104, "asymmetry": 0.45, "isotope": "23Na", "quadrupole_coupling_size_MHz": 0.262, "highest_NQR_line_MHz": 0.135}, "Ca": {"Vzz_1e21_V_per_m2": 0.73, "asymmetry": 0.05, "isotope": "43Ca", "quadrupole_coupling_size_MHz": 0.717, "highest_NQR_line_MHz": 0.154}, "Pu": {"Vzz_1e21_V_per_m2": null}, "Cl": {"Vzz_1e21_V_per_m2": -4.56, "asymmetry": 0.45, "isotope": "35Cl", "quadrupole_coupling_size_MHz": 9.02, "highest_NQR_line_MHz": 4.66}}}, "ground_state": {"method": "r²SCAN+U", "program": "dft", "energy_above_hull_meV_per_atom": 22, "magnetic_order": "ferromagnetic", "kind_of_order_is_decided_in_this_method": false}, "notes_on_the_results": {"notes": ["In 10²¹ V/m², Vzz comes out as +15.0 (asymmetry 0.22) at Pu. That isn't given as a value, since the f shell may be partly filled, and this calculation can't be relied on for which of its orbitals are filled.", "By Löwdin's projections, Cl's p orbital along the axis of Vzz holds 1.88 electrons, and the two across it 1.81 each on average. These counts move charge from anions to cations, so they compare only between sites with like neighbours, and to about 0.03 electron. In our tests an imbalance of under 0.2 electron followed the gradient poorly.", "The gradients are those of the magnetic state, whose order, uneven filling of the orbitals or slight distortion can give a site a gradient or an asymmetry that the structure's symmetry forbids. Where it makes a site's atoms differ, the largest is given. Vzz runs from −4.56 to −4.12 at Cl. An NQR line leaves out the hyperfine field of that order, which would split it.", "The remaining notes are on the crystal's structure and ground state.", "The ground state's moments on plutonium are the spins alone, without the orbital moments that spin–orbit coupling brings. The real moments on plutonium, and their order, may be quite different, or they may vanish.", "The magnetic order is undecided, since the lowest states are too close to rank with confidence. The spins lie 7.0 Å or more apart and hardly couple, so they would be paramagnetic at all but the lowest temperatures.", "An order of the f orbitals strains the crystal by up to 0.5%, which is averaged out in the structure that is given.", "The electrons with a U may settle in several states, and this is the lowest that a search found in this cell."]}, "run_times": {"this_property": ["r²SCAN+U single point with electric field gradients (18 atoms, 75 k-points, spin-polarised): 69 s on 16 vCPUs (Intel Xeon).", "r²SCAN+U single point (18 atoms, 75 k-points, spin-polarised): 62 s on 16 vCPUs (Intel Xeon).", "Together these used 35 vCPU-minutes."]}}